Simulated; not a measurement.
{"formula": "CsPtH2F8", "space_group": "P-1", "property": "refractive index and optical absorption", "method": {"name": "r²SCAN by independent particles, moved to HSE06's gap, without excitons, local fields, phonons or spin–orbit coupling", "program": "dft", "known_error": "We have no test on magnets, and in our tests on 54 other crystals with direct gaps over 1.2 eV, it missed the refractive index measured below the gap by 3% on average."}, "notes": ["Spin–orbit coupling, which is left out, may change the gap and this spectrum.", "The onsets share the error of HSE06's gap. In our one test on a magnet of a 4d or 5d metal HSE06's gap was about 2 eV wider than the measured one, and in 44 magnetic insulators of 3d metals it missed by 0.7 eV on average.", "The remaining notes are on the crystal's structure and ground state.", "The crystal's structure is within 0.1 Å of space group C2/m.", "The magnetic orders were compared without spin–orbit coupling, which is strong on Pt, and can change which is lowest.", "r²SCAN can choose the wrong magnetic order, or give one to a crystal that really has none."], "caution": "Some of these results are doubtful; see the notes after them.", "structure": {"cell": {"a": 5.282, "b": 5.295, "c": 8.287, "alpha": 77.08, "beta": 77.45, "gamma": 62.01}, "sites": [["Cs", "1a", 0, 0, 0], ["Pt", "1b", 0, 0, 0.5], ["H", "2i", 0.2876, 0.2871, 0.2481], ["F", "2i", 0.2206, 0.2211, 0.4363], ["F", "2i", 0.2357, 0.7551, 0.6651], ["F", "2i", 0.2457, 0.7644, 0.3371], ["F", "2i", 0.3165, 0.317, 0.1279]], "relaxed_in": "r²SCAN", "starting_structure": "a calculated one from the Alexandria database"}, "values": {"refractive_index_at_long_wavelengths": 1.57, "electronic_permittivity": 2.48, "refractive_index_at_589_nm": 1.65, "refractive_index_at_589_nm_by_polarisation": {"at 27° from a": 1.51, "at 57° from b": 1.7, "at 11° from c": 1.72}, "birefringence_at_long_wavelengths": 0.143, "birefringence_at_589_nm": 0.212, "abbe_number": null, "onset_of_direct_absorption_at_1_per_μm_eV": 2.58, "onset_above_band_gap_eV": 0.81, "onset_of_direct_absorption_at_10_per_μm_eV": 2.61, "direct_absorption_at_589_nm_per_μm": 0.25, "efficiency_of_an_ideal_solar_cell_0.5_μm_thick_by_direct_absorption_percent": 4.7}, "ground_state": {"method": "r²SCAN", "program": "dft", "energy_above_hull_meV_per_atom": 17, "magnetic_order": "antiferromagnetic"}, "notes_on_the_results": {"notes": ["Every transition is moved up by 1.49 eV, which makes the least direct gap 1.78 eV, as in HSE06. That is also its band gap.", "The transition across r²SCAN's least direct gap is forbidden or nearly so: its Kane energy 2|p|²/m is under 0.01 eV. No transition at that point up to 3.0 eV higher has a mean Kane energy of 1 eV.", "Direct absorption that is under 1 per μm, but can still matter in a thick piece, begins at the least direct gap of 1.78 eV.", "Some polarisation reaches 1 per μm at 1.98 eV, and each has done so by 3.89 eV. But they don't all reach it at once until 5.43 eV.", "Up to 9 eV, the mean ε₂, smoothed by 0.1 eV, has peaks of 1.0 at 2.6 eV, 3.8 at 4.2 eV, 0.27 at 5.5 eV and 2.2 at 7.6 eV.", "Light of 589 nm lies above the direct gap, so the index there is the real part of a complex one, which we haven't tested and which can change fast with the wavelength. The mean index rises by 0.2626 from 656 to 486 nm, for an Abbe number of 2.5, which doesn't count, since the crystal absorbs at or near those wavelengths.", "Sunlight (AM1.5G) offers 20.3 mA/cm² above the band gap of 1.78 eV, of which a film 500 nm thick on a mirror, with no reflection at its front, absorbs 3.6. With only the radiative loss of a perfect absorber with that gap, a film's efficiency would be 4.7%. That is as uncertain as the absorption near the edge.", "The shift exceeds the gap that it corrects, so the strength of the absorption near the edge is uncertain. Where that absorption is strong, the index is uncertain too, even at long wavelengths. In a magnet one shift for all transitions is crude, and those within an ion's own shell, which colour many such crystals, are missing. If p, d or f levels of Pt form a band edge, spin–orbit coupling mixes them, which can brighten a weak or forbidden transition, though not one that parity forbids, and can shrink the spread between polarisations.", "The remaining notes are on the crystal's structure and ground state.", "Without a U, the gap in r²SCAN of a compound with moments on an open d shell can be several times too narrow."]}, "run_times": {"this_property": ["HSE06 single point with band energies (24 atoms, 24 k-points, bands at 4 k-points, spin-polarised): 86 s on 16 vCPUs (Intel Xeon).", "r²SCAN single point with independent-particle optics (24 atoms, 250 k-points, 176 bands, k·p interpolation between the k-points, spin-polarised): 1.9 min on 16 vCPUs (AMD EPYC).", "r²SCAN single point with independent-particle optics (24 atoms, 250 k-points, 1 k-point for the optics, 39 empty bands, spin-polarised): 2.5 min on 16 vCPUs (Intel Xeon).", "Together these used 94 vCPU-minutes."]}}